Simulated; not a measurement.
{"formula": "ScNbRuRh", "space_group": "F-43m", "property": "relaxed structure and formation energy", "method": {"name": "r²SCAN", "program": "dft", "known_error": "On alloys and other crystals with few anions or none in our tests, it missed measured formation enthalpies by 0.05 eV per atom and volumes by 1.5% on average. Its competing phases and elements may have used any of our builds. Put on one zero, their energies agreed within 0.13 meV per atom in nine of ten, but about one magnetic run in fifty ended in another state."}, "notes": ["A learned potential took the relaxation's first steps, and DFT finished it. No distortion of lower symmetry was looked for, except any that an order of spins or orbitals brings, so the crystal may be unstable against one.", "The hull is built from a list of measured and predicted phases of these elements, in the same method. Most of those were relaxed by a learned potential and then loosely by DFT, which in a few left the potential's cell as it was.", "In our tests the cohesive energies of 22 transition metals missed by 0.4 eV per atom on average, and a compound carries its elements' errors in proportion.", "The states at the Fermi level are averaged over about 0.1 eV.", "Our list of phases has no other structure of this formula, so none was compared."], "values": {"formation_energy_eV_per_atom": -0.588, "energy_above_hull_meV_per_atom": 104, "cohesive_energy_eV_per_atom": 6.14, "band_gap_eV": 0.0, "states_at_fermi_level_per_eV_per_atom": 0.77, "unenhanced_sommerfeld_coefficient_mJ_per_K2_per_mol_of_atoms": 1.81, "density_g_per_cm3": 8.83, "volume_Å3_per_atom": 16.07, "magnetic_order": "none", "dimensions_of_bonding": 3, "is_polar": false, "nearest_neighbours_Å": {"Nb–Ru": 2.75, "Sc–Rh": 2.75}, "neighbours": {"Sc": "4 Rh at 2.75 Å, 4 Ru at 2.75 Å and 6 Nb at 3.18 Å", "Nb": "4 Ru at 2.75 Å, 4 Rh at 2.75 Å and 6 Sc at 3.18 Å", "Ru": "4 Nb at 2.75 Å, 4 Sc at 2.75 Å and 6 Rh at 3.18 Å", "Rh": "4 Sc at 2.75 Å, 4 Nb at 2.75 Å and 6 Ru at 3.18 Å"}, "lowest_mixture_of_other_formulas": [{"formula": "NbRu", "space_group": "Immm", "share_of_atoms": 0.5, "formation_energy_eV_per_atom": -0.309, "structure_is_by_analogy": true}, {"formula": "ScRh", "space_group": "Pm-3m", "share_of_atoms": 0.5, "formation_energy_eV_per_atom": -1.075, "structure_is_from": "the Materials Project"}], "energy_above_that_mixture_meV_per_atom": 104}, "structure": {"cell": {"a": 6.358}, "sites": [["Sc", "4a", 0, 0, 0], ["Nb", "4b", 0.5, 0.5, 0.5], ["Ru", "4c", 0.25, 0.25, 0.25], ["Rh", "4d", 0.75, 0.75, 0.75]], "relaxed_in": "r²SCAN", "before_relaxation": {"source": "a calculated one from the Alexandria database", "space_group": "F-43m", "cell": {"a": 6.404}, "sites": [["Sc", "4a", 0, 0, 0], ["Nb", "4b", 0.5, 0.5, 0.5], ["Ru", "4c", 0.25, 0.25, 0.25], ["Rh", "4d", 0.75, 0.75, 0.75]]}}, "notes_on_the_results": {"notes": ["The formation energy is relative to hcp Sc (ferromagnetic in r²SCAN, unlike the real metal; the moments lower that metal by about 40 meV per Sc atom), bcc Nb, hcp Ru and fcc Rh.", "No lower state came from starting with parallel or opposed spins. The first, coarse run had moments, which died in the relaxation."]}, "run_times": {"relaxation_and_ground_state": ["The learned potential PET-MAD, first guess at the structure, which DFT may not use (4 atoms): 10 s on 4 vCPUs (Intel Xeon).", "r²SCAN single point, 7 runs: from 5 s (4 atoms, 8×8×8 k-mesh, light settings) to 17 s (8 atoms, 256 k-points, spin-polarised, light settings) on 4 vCPUs (Intel Xeon), summing to 65 s.", "r²SCAN relaxation, 3 runs (4 atoms, 4 steps): from 15 s (8×8×8 k-mesh, spin-polarised) to 17 s (15×15×15 k-mesh) on 4 vCPUs (Intel Xeon), summing to 48 s.", "r²SCAN single point with band energies (4 atoms, 9×9×9 k-mesh, bands at 132 k-points): 12 s on 4 vCPUs (Intel Xeon).", "Together these used 9.0 vCPU-minutes."]}}